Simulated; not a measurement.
{"formula": "SrMg3SiN4", "space_group": "I4_1/a", "property": "an insulator's quasiparticle gap, as photoemission measures it", "method": {"name": "G₀W₀, starting from the crystal as relaxed in r²SCAN", "program": "dft", "settings": {"start": "HSE06"}, "as_run": ["G₀W₀ from HSE06, by the DFT code, on the structure that r²SCAN relaxed in the DFT code, with the screening's full dependence on frequency and without spin–orbit coupling or phonons."], "by_quantity": ["band gap, least direct gap: G₀W₀ from HSE06"], "in_general": "One step of many-body perturbation theory corrects a starting functional's band edges for screened exchange and correlation. Excitons, phonons and spin–orbit coupling, which usually lower absorption edges, are left out. Started from r²SCAN it averaged 0.1 eV above 24 simple solids' measured gaps, and started from HSE06 0.3, scattering by 0.2. From r²SCAN, shallow filled d levels left gaps too narrow, by 1.4 eV in CuCl and 0.5 in ZnO, probably partly because our basis is incomplete. The DFT code calculates the quasiparticle levels. Our own scripts extrapolate them in plane waves and k-points, interpolate the corrections onto the crystal's denser bands, and for heavy atoms may estimate spin–orbit coupling from its effect in r²SCAN.", "caveats": ["Those differ slightly, which adds to the error of any difference between the runs, and can by itself fail a check."]}, "notes": ["G₀W₀ from HSE06, by the DFT code, on the structure that r²SCAN relaxed in the DFT code, with the screening's full dependence on frequency and without spin–orbit coupling or phonons."], "structure": {"origin_choice": 2, "cell": {"a": 11.519, "c": 13.543}, "sites": [["Sr", "16f", 0.2393, 0.0113, 0.3248], ["Mg", "16f", 0.0032, 0.3898, 0.8204], ["Mg", "16f", 0.0213, 0.4104, 0.5604], ["Mg", "16f", 0.0264, 0.4044, 0.0621], ["Si", "16f", 0.0358, 0.427, 0.3064], ["N", "16f", 0.0436, 0.096, 0.4171], ["N", "16f", 0.0531, 0.0767, 0.2001], ["N", "16f", 0.0804, 0.0749, 0.6856], ["N", "16f", 0.0934, 0.086, 0.9485]], "relaxed_in": "r²SCAN", "starting_structure": "a measured one from the Crystallography Open Database"}, "values": {"band_gap_by_G₀W₀_from_HSE06_in_eV": 4.6, "least_direct_gap_by_G₀W₀_from_HSE06_in_eV": 4.95, "excess_of_the_least_direct_gap_over_the_band_gap_by_G₀W₀_from_HSE06_in_eV": 0.35}, "notes_on_the_results": {"notes": ["Band gap by G₀W₀: 4.60 eV, indirect, from the zone-boundary point k = (0, 0, 1) to Γ. The least direct gap is 4.95 eV, at Γ. Here k is in the reciprocal axes of the conventional cell.", "In HSE06, G₀W₀'s two edge states lie 3.77 eV apart. With bare exact exchange in place of HSE06's exchange and correlation they would lie 10.6 eV apart, so screening takes back 6.0 eV. The quasiparticles' weights Z are 0.79 at the top and 0.83 at the bottom.", "Convergence: 8 k-points, with the screening and the empty bands cut off at 100 eV, give an unconverged 4.32 eV. Extrapolating the mesh, from 4 and 8 points, changes that by −0.01 eV. Extrapolating the basis, by runs with harder PAW files and cutoffs of up to 260 eV on a coarser mesh, from r²SCAN, and by a remainder that is fitted to higher cutoffs in small cells, changes it by +0.29 eV. The numerical error is about ±0.06 eV, mostly from the basis.", "Spin–orbit coupling changes r²SCAN's gap by under 0.02 eV."], "on_the_method": {"caveats": ["The numerical error is about ±0.06 eV, mostly from the basis."], "uncertainty_of_the_calculation": {"band gap": "0.06 eV"}}}, "run_times": {"this_calculation": ["G₀W₀@HSE06 quasiparticle energies with their ground state, 2 runs (72 atoms, 2,296 bands, 100 eV screening cutoff): 3.8 min (4 k-points) and 5.3 min (2×2×2 k-mesh) on 60 vCPUs (Intel Xeon).", "G₀W₀@r²SCAN quasiparticle energies with their ground state (72 atoms, 1 k-point, 2,296 bands, 100 eV screening cutoff): 22 s on 16 vCPUs (AMD EPYC).", "G₀W₀@r²SCAN quasiparticle energies with their ground state (72 atoms, 1 k-point, 2,451 bands, 105 eV screening cutoff): 9.9 min on 16 vCPUs (AMD EPYC).", "G₀W₀@r²SCAN quasiparticle energies with their ground state, 2 runs (72 atoms, 1 k-point): 23 min (4,580 bands, 165 eV screening cutoff) and 69 min (8,809 bands, 260 eV screening cutoff) on 60 vCPUs.", "r²SCAN+SOC single point with band energies (72 atoms, 16 k-points, with a search for the band edges over many further k-points): 94 s on 16 vCPUs (AMD EPYC).", "r²SCAN single point with band energies (72 atoms, 16 k-points, bands at 3 k-points): 11 s on 16 vCPUs (AMD EPYC).", "Together these used 104 vCPU-hours."]}}